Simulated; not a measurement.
{"formula": "Sr2PdP3", "space_group": "P2_1/c", "property": "band gap", "method": {"name": "HSE06, without phonons or spin–orbit coupling", "program": "dft", "known_error": "In our tests HSE06 closed several narrow gaps, of up to 0.3 eV, and an optical one of 0.75 eV. A zero can also be false where the real crystal has a lower symmetry."}, "values": {"band_gap_eV": 0.0}, "structure": {"cell": {"a": 6.226, "b": 7.064, "c": 12.333, "beta": 93.21}, "sites": [["Sr", "4e", 0.124, 0.2397, 0.1684], ["Sr", "4e", 0.345, 0.7505, 0.5615], ["Pd", "4e", 0.3753, 0.5894, 0.3109], ["P", "4e", 0.1656, 0.1162, 0.9132], ["P", "4e", 0.178, 0.0762, 0.4074], ["P", "4e", 0.407, 0.5801, 0.8075]], "relaxed_in": "r²SCAN", "starting_structure": "a guess, made by putting other elements into another crystal's structure, and relaxing or resizing it with learned potentials"}, "ground_state": {"method": "r²SCAN", "program": "dft", "energy_above_hull_meV_per_atom": 7, "band_gap_eV": 0.0, "magnetic_order": "none"}, "run_times": {"this_property": ["HSE06 single point with band energies (24 atoms, 36 k-points, bands at 16 k-points): 2.2 min on 32 vCPUs (Intel Xeon)."]}}